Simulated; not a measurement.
{"formula": "Ca3SiO5", "space_group": "R3m", "property": "point defect", "of": {"defect": "P on Si's site", "site": ["Si", "3a", 0, 0, 0.2239]}, "method": {"name": "HSE06 supercell at one k-point, with the atoms held where r²SCAN left them after a search in PBEsol, and corrected for its size", "program": "VASP 6.6.1, with our DFT code for the band gap and the permittivities, and pydefect 0.10.1 for the correction", "known_error": "Twenty donors' levels were 0.13 eV from measured ones on average, but the eight deeper than 0.1 eV were 0.3 off and the worst 1.2."}, "notes": ["Only the nearest neighbours are listed, so longer bonds may be left out.", "The remaining notes are on the crystal's structure and ground state.", "The gap in r²SCAN is typically 20 to 30% too narrow, by our tests."], "caution": "Some of these results are doubtful; see the notes after them.", "values": {"host_band_gap_eV": 4.82, "stable_charges": [1, 0], "further_charges_may_be_stable": true, "transition_levels": [{"charges": "+1/0", "above_valence_band_eV": null, "below_conduction_band_eV": null}]}, "structure": {"cell": {"a": 7.118, "c": 25.142}, "sites": [["Ca", "9b", 0.1505, 0.8495, 0], ["Ca", "9b", 0.1663, 0.8337, 0.7769], ["Ca", "9b", 0.1828, 0.8172, 0.5547], ["Si", "3a", 0, 0, 0.2239], ["Si", "3a", 0, 0, 0.4379], ["Si", "3a", 0, 0, 0.6587], ["O", "3a", 0, 0, 0.059], ["O", "3a", 0, 0, 0.1595], ["O", "3a", 0, 0, 0.3721], ["O", "3a", 0, 0, 0.5928], ["O", "3a", 0, 0, 0.8294], ["O", "3a", 0, 0, 0.945], ["O", "9b", 0.1239, 0.8761, 0.6815], ["O", "9b", 0.125, 0.875, 0.4599], ["O", "9b", 0.208, 0.792, 0.9109]], "relaxed_in": "r²SCAN", "starting_structure": "a calculated one from the Materials Project"}, "ground_state": {"method": "r²SCAN", "program": "our DFT code", "energy_above_hull_meV_per_atom": 52, "magnetic_order": "none"}, "notes_on_the_results": {"notes": ["The perfect crystal gains by a distortion that a defect or a carrier set off in another calculation, so it is probably unstable at 0 K, and these numbers are for the undistorted form.", "Charges from +1 to −1 were calculated, in a supercell of 108 atoms whose images lie 11.7 Å apart. There, at one mean-value k-point, away from Γ, VASP relaxed eleven defect structures with PBEsol, and then, with r²SCAN, the best at each charge that the defect held. A relaxation stops, often at its first step in the second functional, once it is predicted to gain under 4 meV more in the first or 8 meV in the second, and that gain is counted. One that runs out of steps may have up to 50 meV left. The size correction (after Kumagai and Oba) uses a static permittivity of 8.9 to 10.8 by axis. Of three sites it is on the one that is lowest at a charge of +1, by 0.13 and 0.20 eV in PBEsol. Its other charges were started only there, and on another site its levels may differ.", "VASP then ran HSE06 on two of the defect's structures and on the perfect cell, with the atoms held. Those are the states that were stable in r²SCAN or might become so, and the hybrid hasn't tested any other charge. The valence-band top is the perfect cell's highest level, moved by r²SCAN's step from its k-point to the true top, and the gap of 4.8 eV is HSE06's by our DFT code.", "As the Fermi level rises through the gap, the defect's charge goes from +1 to 0. (+1/0) isn't settled: at a charge of 0, the search for a trapped electron found only one that has at most a quarter of its orbital on any one atom, and whose depth this method can't give. It isn't known whether the defect can turn negative.", "Counting from the valence-band top, the study from r²SCAN's energies, in the same gap, has (+1/−1) unsettled at 4.71 eV.", "At a charge of +1, it has 4 O at 1.54 Å, where Si had 4 O at 1.63 Å.", "HSE06 often makes so wide a gap too narrow, by a few tenths of an eV or, in the widest, by over 2 eV, so levels may lie further from one edge or both than is given, and one just inside the true gap may be missed.", "The remaining notes are on the crystal's structure and ground state.", "Another structure of this formula, one from the Materials Project in space group P-1, lies 36 meV per atom below the crystal."]}, "run_times": {"this_property": ["Our DFT code, r²SCAN single point (27 atoms, 25 k-points): 12 s on 4 vCPUs (AMD EPYC).", "Our DFT code, HSE06 single point (27 atoms, 16 k-points): 40 s on 16 vCPUs (AMD EPYC).", "Our DFT code, r²SCAN single point with band energies (27 atoms, 4×4×4 k-mesh, bands at 4 k-points): 22 s on 4 vCPUs (AMD EPYC).", "Our DFT code, r²SCAN DFPT Γ-point phonons, permittivity and Born charges with their ground state (27 atoms, 25 k-points, further k-points of its own for the field's response): 68 s on 16 vCPUs (AMD EPYC).", "pydefect, finite-size charge corrections, 15 runs: 2 to 4 s each on 4 vCPUs, summing to 46 s.", "Its runs, timed or not, include those on the perfect crystal, and the semilocal search for the defect's structures."]}}